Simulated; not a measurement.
{"material": "YAg on 6H-SiC(000-1)", "family": "contacts to silicon carbide", "design": {"semiconductor": "6H-SiC", "face": "(000-1)", "contact": "YAg"}, "name": "YAg on 6H-SiC(000-1)", "semiconductor": "6H-SiC", "semiconductor_face": "(000-1)", "contact": "YAg", "contact_structure": "relaxed from COD 1509564", "contact_space_group": "Pm-3m", "spin": "none, so any magnetic order is left out", "terminating_element": null, "segregated_element": null, "method": "Periodic cells of alternating semiconductor and contact, each with two interfaces and its own orientation of the contact, which takes the strain. The learned potential PET-MAD chose each cell's endings and arrangement. Our DFT code then relaxed all but the semiconductor's middle in r²SCAN (PAW, 480 eV). A barrier joins r²SCAN's Fermi level to the bulk's HSE06 band edges through the electrostatic potential in that middle, with spin–orbit coupling in the valence edge. It is the named face's, and the interface energy is the mean of that face's and the opposite one's. The interface energy is against the bulk semiconductor and the strained contact, whose strain energy is the learned potential's, at the chemical potentials given, which are in the middle of any range that is left free, and against the pure element for any added atoms. That with no reservoir has each cell at the potentials that favour it least, of those that the two crystals allow. A relaxation has settled once its forces are under 0.12 eV/Å and the next step promises under 0.03 eV, or once they are under 0.35 eV/Å and two steps have gained under 0.03 eV.", "check_against_measurements": {"summary": "This method failed its comparison with measurements on such contacts. Against 8 published barriers of cleanly laid or reacted contacts on bare 6H-SiC, it was 0.39 eV off (root mean square), and 0.18 eV too high on average. Seven more, on oxygen-covered 3C-SiC, were 0.71 eV too low. Over all 15, the difference between two contacts was 0.51 eV off, which is worse than the 0.41 eV of predicting none, and had the right sign in only 12 of 23 pairs that differ by 0.2 eV or more. Most compounds, and interface energies, are unchecked. The calculated gaps are 0.11 to 0.14 eV under the measured ones in Hara's thesis (Kyoto University). So these values are this method's, and aren't known to be a real contact's.", "properties": {}}, "notes": ["on this polar face the barrier is rough, as the potential's slope in the semiconductor's middle is followed in a straight line to the face", "every interface is clean and at 0 K; the search lets the outer 3 to 4 Å of each crystal mix, which for a reactive metal can take up most or all of the contact, as that may be only 11 Å thick", "the search is short and can miss the lowest arrangement, and the barriers have no image lowering or band bending", "the k-mesh is shifted to leave out the zone's centre, so states at a band's very edge aren't sampled; a negative barrier means that the Fermi level lies in the band, and its size is rough", "VASP supplied the band edges' small steps from the k-mesh to the true extrema, and the spin–orbit shift", "the search could add or remove outer atoms, so the element that meets the contact needn't be the one that usually ends this face"], "electron_barrier_eV": 1.73, "hole_barrier_eV": 1.17, "hse06_band_gap_eV": 2.91, "interface_energy_J_per_m2": 1.55, "interface_energy_with_no_reservoir_J_per_m2": 1.83, "values_are": "means over the cells", "cells_without_a_result": 0, "barrier_standard_error_eV": 0.32, "barrier_standard_error_is": "from these cells' scatter", "chemical_potentials_against_the_elements_eV": {"Si": -0.36, "C": -0.36, "Y": -0.34, "Ag": -0.34}, "cells": [{"contact_face": "(111)", "contact_strains_percent": [4.0, 4.0], "area_angstrom2": 24.6, "formula": "C22Ag6Si23Y7", "electron_barrier_eV": 2.06, "hole_barrier_eV": 0.85, "interface_energy_J_per_m2": 1.41, "rough_electron_barrier_at_the_opposite_face_eV": 0.68, "k_mesh": [6, 6, 1], "largest_force_eV_per_angstrom": 0.055, "relaxation_settled": true, "thickest_mixed_layer_angstrom": 0.2, "contact_atoms": 13, "contact_atoms_over_3.6_angstrom_from_the_semiconductors": 8, "structure_from_the_learned_potential": {"lattice_angstrom": [[4.615, 2.664, 0.0], [-4.615, 2.664, 0.0], [-1.202, 2.124, 32.508]], "species": ["Ag", "Y", "Ag", "Y", "Si", "Si", "C", "C", "C", "Si", "Si", "Si", "Si", "C", "C", "C", "Si", "Si", "Si", "C", "C", "C", "Si", "Si", "Si", "C", "C", "C", "Si", "Si", "Si", "C", "C", "C", "Si", "Si", "Si", "C", "C", "C", "Si", "Si", "Si", "C", "C", "C", "Si", "Si", "Y", "C", "Ag", "Y", "Ag", "Y", "Ag", "Y", "Ag", "Y"], "cartesian_positions_angstrom": [[3.078, -0.013, -12.878], [1.531, 2.669, -10.894], [-0.008, 0.01, -10.091], [-1.544, 2.672, -10.102], [0.059, 3.591, -7.901], [-1.538, 0.818, -7.903], [-4.617, 2.666, -7.189], [1.537, 2.666, -7.232], [-1.539, 2.666, -7.345], [1.473, 0.922, -7.899], [-1.538, 2.666, -5.389], [0.0, 0.0, -5.323], [1.54, 2.665, -5.335], [1.547, 0.885, -4.727], [-1.54, 0.897, -4.727], [-0.006, 3.546, -4.727], [1.538, 0.888, -2.831], [-1.538, 0.888, -2.831], [0.0, 3.553, -2.831], [0.0, 1.776, -2.204], [1.538, 4.441, -2.204], [-1.538, 4.441, -2.204], [0.0, 1.776, -0.317], [1.538, 4.441, -0.317], [-1.538, 4.441, -0.317], [-1.538, 2.664, 0.307], [0.0, 0.0, 0.307], [1.538, 2.664, 0.307], [-1.538, 2.664, 2.2], [0.0, 0.0, 2.2], [1.538, 2.664, 2.2], [0.0, 1.776, 2.831], [1.538, 4.441, 2.831], [-1.538, 4.441, 2.831], [-0.003, 1.772, 4.723], [1.539, 4.438, 4.725], [-1.538, 4.44, 4.725], [1.536, 0.888, 5.343], [-1.539, 0.885, 5.355], [0.001, 3.547, 5.344], [1.538, 0.925, 7.242], [0.035, 3.528, 7.244], [3.046, 3.533, 7.265], [-4.612, 2.654, 7.829], [-1.543, 2.666, 7.828], [1.537, 2.661, 7.897], [0.047, 5.256, 9.703], [-1.594, 2.778, 9.699], [1.584, 2.595, 10.376], [-0.774, 1.356, 10.568], [0.334, 4.788, 12.27], [-1.21, 2.124, 12.829], [1.871, 2.114, 13.768], [0.343, 4.757, 15.127], [-1.192, 2.092, 16.061], [1.879, 2.098, 16.863], [0.333, 4.778, 18.326], [-1.203, 2.111, 19.272]]}, "structure_relaxed_in_r2scan": {"lattice_angstrom": [[4.615, 2.664, 0.0], [-4.615, 2.664, 0.0], [-1.246, 2.194, 32.651]], "species": ["Ag", "Y", "Ag", "Y", "Si", "Si", "C", "C", "C", "Si", "Si", "Si", "Si", "C", "C", "C", "Si", "Si", "Si", "C", "C", "C", "Si", "Si", "Si", "C", "C", "C", "Si", "Si", "Si", "C", "C", "C", "Si", "Si", "Si", "C", "C", "C", "Si", "Si", "Si", "C", "C", "C", "Si", "Si", "Y", "C", "Ag", "Y", "Ag", "Y", "Ag", "Y", "Ag", "Y"], "cartesian_positions_angstrom": [[3.102, -0.029, -12.905], [1.544, 2.653, -11.436], [-0.004, 0.001, -10.176], [-1.545, 2.664, -10.053], [0.068, 3.61, -7.907], [-1.528, 0.804, -7.907], [-4.616, 2.668, -7.178], [1.537, 2.668, -7.23], [-1.538, 2.668, -7.371], [1.457, 0.925, -7.907], [-1.539, 2.666, -5.396], [-0.001, 0.002, -5.316], [1.538, 2.666, -5.341], [1.548, 0.887, -4.729], [-1.542, 0.9, -4.728], [-0.007, 3.547, -4.729], [1.538, 0.888, -2.831], [-1.538, 0.888, -2.831], [0.0, 3.553, -2.831], [0.0, 1.776, -2.204], [1.538, 4.441, -2.204], [-1.538, 4.441, -2.204], [0.0, 1.776, -0.317], [1.538, 4.441, -0.317], [-1.538, 4.441, -0.317], [-1.538, 2.664, 0.307], [0.0, 0.0, 0.307], [1.538, 2.664, 0.307], [-1.538, 2.664, 2.2], [0.0, 0.0, 2.2], [1.538, 2.664, 2.2], [0.0, 1.776, 2.831], [1.538, 4.441, 2.831], [-1.538, 4.441, 2.831], [0.002, 1.773, 4.724], [1.541, 4.437, 4.726], [-1.535, 4.439, 4.725], [1.542, 0.886, 5.342], [-1.535, 0.886, 5.35], [0.003, 3.547, 5.343], [1.544, 0.922, 7.238], [0.04, 3.526, 7.24], [3.05, 3.528, 7.254], [-4.607, 2.654, 7.818], [-1.534, 2.66, 7.835], [1.543, 2.657, 7.904], [0.053, 5.244, 9.676], [-1.59, 2.758, 9.701], [1.585, 2.573, 10.383], [-0.779, 1.322, 10.595], [0.284, 4.855, 12.256], [-1.267, 2.183, 12.79], [1.773, 2.221, 13.76], [0.309, 4.825, 15.086], [-1.2, 2.12, 16.02], [1.839, 2.17, 16.891], [0.266, 4.875, 18.15], [-1.234, 2.179, 19.167]]}}, {"contact_face": "(100)", "contact_strains_percent": [4.0, 0.1], "area_angstrom2": 41.0, "formula": "C42Ag12Si40Y15", "electron_barrier_eV": 1.41, "hole_barrier_eV": 1.5, "interface_energy_J_per_m2": 1.69, "rough_electron_barrier_at_the_opposite_face_eV": 0.72, "depth_of_the_deepest_atom_whose_bonding_differs_from_the_bulks_angstrom": 5.0, "k_mesh": [6, 4, 1], "largest_force_eV_per_angstrom": 0.151, "relaxation_settled": true, "thickest_mixed_layer_angstrom": 0.0, "contact_atoms": 27, "contact_atoms_over_3.6_angstrom_from_the_semiconductors": 19, "structure_from_the_learned_potential": {"lattice_angstrom": [[4.615, 2.664, 0.0], [-6.153, 5.329, 0.0], [-1.868, -0.479, 37.488]], "species": ["Ag", "Ag", "Ag", "Y", "Y", "Y", "C", "C", "Si", "Si", "Si", "C", "C", "C", "C", "C", "Si", "Si", "Si", "Si", "Si", "Si", "Si", "C", "C", "C", "C", "C", "Si", "Si", "Si", "Si", "Si", "C", "C", "C", "C", "C", "Si", "Si", "Si", "Si", "Si", "C", "C", "C", "C", "C", "Si", "Si", "Si", "Si", "Si", "C", "C", "C", "C", "C", "Si", "Si", "Si", "Si", "Si", "C", "C", "C", "C", "C", "Si", "Si", "Si", "Si", "Si", "C", "C", "C", "C", "C", "Si", "Si", "Si", "Si", "Si", "C", "C", "C", "C", "C", "Y", "Y", "Y", "Ag", "Ag", "Ag", "Y", "Y", "Y", "Ag", "Ag", "Ag", "Y", "Y", "Y", "Ag", "Ag", "Ag", "Y", "Y", "Y"], "cartesian_positions_angstrom": [[-2.384, 3.954, -12.635], [1.127, 3.076, -12.585], [-1.401, 7.43, -12.583], [-0.068, 5.291, -10.764], [-1.069, 1.596, -10.523], [-3.77, 6.268, -10.525], [1.199, 3.214, -10.183], [-1.234, 7.433, -10.181], [0.524, 3.521, -8.453], [-1.306, 6.693, -8.454], [-2.776, 3.729, -8.5], [0.254, 5.479, -7.876], [-1.213, 2.797, -8.461], [-2.8, 5.548, -8.46], [1.805, 2.786, -7.211], [-1.302, 8.168, -7.209], [3.32, 4.007, -7.339], [-4.103, 6.205, -7.34], [-3.14, 5.407, -5.336], [-1.502, 2.573, -5.333], [0.025, 5.346, -5.558], [0.042, -0.012, -5.32], [1.548, 2.708, -5.322], [1.499, 0.938, -4.64], [-3.075, 3.554, -4.842], [-1.51, 6.194, -4.802], [3.099, 3.494, -4.639], [-0.006, 3.59, -4.802], [1.538, 0.888, -2.831], [-3.077, 3.553, -2.831], [-1.538, 6.217, -2.831], [3.077, 3.553, -2.831], [0.0, 3.553, -2.831], [0.0, 1.776, -2.204], [-4.615, 4.441, -2.204], [-3.077, 7.105, -2.204], [1.538, 4.441, -2.204], [-1.538, 4.441, -2.204], [0.0, 1.776, -0.317], [-4.615, 4.441, -0.317], [-3.077, 7.105, -0.317], [1.538, 4.441, -0.317], [-1.538, 4.441, -0.317], [-3.077, 5.329, 0.307], [-1.538, 2.664, 0.307], [0.0, 5.329, 0.307], [0.0, 0.0, 0.307], [1.538, 2.664, 0.307], [-3.077, 5.329, 2.2], [-1.538, 2.664, 2.2], [0.0, 5.329, 2.2], [0.0, 0.0, 2.2], [1.538, 2.664, 2.2], [0.0, 1.776, 2.831], [-4.615, 4.441, 2.831], [-3.077, 7.105, 2.831], [1.538, 4.441, 2.831], [-1.538, 4.441, 2.831], [0.0, 1.777, 4.722], [-4.612, 4.437, 4.722], [-3.074, 7.104, 4.718], [1.534, 4.44, 4.72], [-1.539, 4.435, 4.72], [1.542, 0.888, 5.344], [-3.076, 3.548, 5.356], [-1.537, 6.209, 5.342], [3.072, 3.555, 5.342], [-0.002, 3.552, 5.356], [-1.535, 6.2, 7.225], [3.066, 3.56, 7.225], [1.54, 0.886, 7.227], [-3.071, 3.543, 7.25], [-0.003, 3.557, 7.25], [4.603, 2.654, 7.799], [-3.074, 5.319, 7.858], [1.535, 2.667, 7.859], [-1.531, 2.66, 7.882], [0.004, 5.332, 7.882], [4.567, 2.633, 9.66], [-3.117, 5.338, 9.755], [1.53, 2.619, 9.758], [-1.486, 2.654, 9.803], [0.019, 5.375, 9.803], [-4.667, 6.183, 10.337], [-1.558, 6.246, 10.418], [3.095, 3.517, 10.421], [0.014, 3.59, 10.466], [-3.035, 3.54, 10.466], [1.615, 4.079, 12.222], [-1.819, 4.693, 12.224], [0.426, 0.256, 12.364], [2.756, 1.602, 14.216], [0.354, 6.188, 14.235], [-0.628, 2.552, 14.243], [1.632, 3.906, 15.917], [0.563, 0.329, 15.986], [-1.961, 4.802, 15.912], [-0.685, 2.585, 17.67], [2.868, 1.667, 17.684], [0.352, 6.115, 17.682], [1.614, 3.903, 19.512], [0.584, 0.338, 19.532], [-1.974, 4.789, 19.489], [-0.688, 2.561, 21.278], [2.88, 1.686, 21.275], [0.333, 6.118, 21.328], [1.62, 3.892, 23.099], [0.582, 0.354, 23.103], [-1.975, 4.789, 23.034]]}, "structure_relaxed_in_r2scan": {"lattice_angstrom": [[4.615, 2.664, 0.0], [-6.153, 5.329, 0.0], [-1.885, -0.476, 37.342]], "species": ["Ag", "Ag", "Ag", "Y", "Y", "Y", "C", "C", "Si", "Si", "Si", "C", "C", "C", "C", "C", "Si", "Si", "Si", "Si", "Si", "Si", "Si", "C", "C", "C", "C", "C", "Si", "Si", "Si", "Si", "Si", "C", "C", "C", "C", "C", "Si", "Si", "Si", "Si", "Si", "C", "C", "C", "C", "C", "Si", "Si", "Si", "Si", "Si", "C", "C", "C", "C", "C", "Si", "Si", "Si", "Si", "Si", "C", "C", "C", "C", "C", "Si", "Si", "Si", "Si", "Si", "C", "C", "C", "C", "C", "Si", "Si", "Si", "Si", "Si", "C", "C", "C", "C", "C", "Y", "Y", "Y", "Ag", "Ag", "Ag", "Y", "Y", "Y", "Ag", "Ag", "Ag", "Y", "Y", "Y", "Ag", "Ag", "Ag", "Y", "Y", "Y"], "cartesian_positions_angstrom": [[-2.371, 3.967, -12.66], [1.093, 3.082, -12.53], [-1.397, 7.394, -12.528], [-0.022, 5.323, -10.779], [-1.044, 1.573, -10.548], [-3.775, 6.301, -10.546], [1.231, 3.211, -10.183], [-1.212, 7.457, -10.178], [0.513, 3.524, -8.471], [-1.306, 6.678, -8.467], [-2.777, 3.726, -8.39], [0.241, 5.469, -7.884], [-1.24, 2.794, -8.496], [-2.814, 5.524, -8.493], [1.793, 2.783, -7.223], [-1.309, 8.156, -7.221], [3.314, 3.987, -7.358], [-4.121, 6.207, -7.358], [-3.14, 5.412, -5.341], [-1.499, 2.569, -5.341], [0.019, 5.34, -5.525], [0.034, -0.017, -5.325], [1.54, 2.703, -5.326], [1.491, 0.93, -4.64], [-3.07, 3.557, -4.841], [-1.513, 6.198, -4.786], [3.088, 3.491, -4.64], [-0.004, 3.585, -4.786], [1.538, 0.888, -2.831], [-3.077, 3.553, -2.831], [-1.538, 6.217, -2.831], [3.077, 3.553, -2.831], [0.0, 3.553, -2.831], [0.0, 1.776, -2.204], [-4.615, 4.441, -2.204], [-3.077, 7.105, -2.204], [1.538, 4.441, -2.204], [-1.538, 4.441, -2.204], [0.0, 1.776, -0.317], [-4.615, 4.441, -0.317], [-3.077, 7.105, -0.317], [1.538, 4.441, -0.317], [-1.538, 4.441, -0.317], [-3.077, 5.329, 0.307], [-1.538, 2.664, 0.307], [0.0, 5.329, 0.307], [0.0, 0.0, 0.307], [1.538, 2.664, 0.307], [-3.077, 5.329, 2.2], [-1.538, 2.664, 2.2], [0.0, 5.329, 2.2], [0.0, 0.0, 2.2], [1.538, 2.664, 2.2], [0.0, 1.776, 2.831], [-4.615, 4.441, 2.831], [-3.077, 7.105, 2.831], [1.538, 4.441, 2.831], [-1.538, 4.441, 2.831], [0.001, 1.779, 4.724], [-4.612, 4.44, 4.724], [-3.074, 7.106, 4.72], [1.537, 4.443, 4.722], [-1.537, 4.438, 4.722], [1.544, 0.891, 5.346], [-3.075, 3.552, 5.354], [-1.536, 6.212, 5.342], [3.074, 3.556, 5.342], [0.001, 3.554, 5.354], [-1.534, 6.206, 7.23], [3.07, 3.561, 7.229], [1.545, 0.891, 7.236], [-3.069, 3.55, 7.252], [0.002, 3.559, 7.252], [4.608, 2.659, 7.805], [-3.069, 5.323, 7.866], [1.539, 2.672, 7.865], [-1.529, 2.664, 7.877], [0.005, 5.336, 7.877], [4.583, 2.645, 9.663], [-3.114, 5.349, 9.772], [1.539, 2.62, 9.77], [-1.494, 2.653, 9.794], [0.013, 5.371, 9.794], [-4.658, 6.192, 10.344], [-1.548, 6.254, 10.427], [3.105, 3.524, 10.426], [0.003, 3.591, 10.459], [-3.042, 3.534, 10.462], [1.596, 4.096, 12.204], [-1.812, 4.669, 12.211], [0.387, 0.224, 12.349], [2.729, 1.588, 14.21], [0.328, 6.172, 14.27], [-0.637, 2.537, 14.272], [1.609, 3.895, 15.876], [0.524, 0.31, 15.954], [-1.978, 4.792, 15.859], [-0.69, 2.578, 17.64], [2.821, 1.648, 17.658], [0.347, 6.115, 17.632], [1.596, 3.909, 19.46], [0.57, 0.321, 19.482], [-1.98, 4.788, 19.424], [-0.712, 2.562, 21.189], [2.87, 1.678, 21.189], [0.346, 6.124, 21.3], [1.606, 3.883, 23.031], [0.565, 0.363, 23.042], [-1.969, 4.798, 22.956]]}}], "notes_on_the_results": {"notes": ["the search could add or remove atoms at the chemical potentials given, as if from a reservoir, and the interface energy includes what that gained; had the two crystals been their only source, with pure elements left over, the same cells would give 1.83 J/m², or less if those elements reacted in turn"]}, "run_times": ["structure search with the learned potential PET-MAD, 2 runs (58 to 109 atoms): 382 to 440 s each on 16 vCPUs (AMD EPYC, Intel Xeon).", "r²SCAN relaxation in our DFT code, 2 runs (58 to 109 atoms): 129 to 137 s each on 16 vCPUs (AMD EPYC, Intel Xeon).", "r²SCAN single point in our DFT code (58 atoms): 66 s on 16 vCPUs (AMD EPYC).", "r²SCAN single point in our DFT code (109 atoms): 96 s on 16 vCPUs (AMD EPYC)."]}